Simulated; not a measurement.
{"formula": "TaC", "space_group": "Fm-3m", "property": "dilute substitutional solute", "of": {"solute": "As"}, "method": {"name": "r²SCAN supercell, relaxed in a fixed cell and corrected for its strain", "program": "dft", "known_error": "In pure non-magnetic metals, plain r²SCAN missed 22 measured heats of solution by 0.13 eV on average and up to 0.5, 32 changes of volume by 0.6 Å³ and up to 3.8, with transition metals' the worst, and 18 bindings with a vacancy by 0.07 eV and up to 0.2, and all three heats at saturation were 0.3 to 0.7 eV too high; no compound was checked."}, "notes": ["One atom of As took the place of one of C or Ta in a supercell of 54 atoms that repeats every 9.5 Å, and the atoms were relaxed in the fixed cell. Each of two unlike sites was calculated.", "No site between the atoms was calculated. Each relaxation kept its starting symmetry, so a lower form with less would have been missed. Zero-point motion and the entropy of vibrations are left out.", "The values leave out spin–orbit coupling."], "caution": "Some of these results are doubtful; see the notes after them.", "structure": {"cell": {"a": 4.462}, "sites": [["Ta", "4a", 0, 0, 0], ["C", "4b", 0.5, 0.5, 0.5]], "relaxed_in": "r²SCAN", "starting_structure": "a measured one from the Crystallography Open Database"}, "values": {"replaces": "C", "heat_of_solution_from_its_element_eV": 3.37, "chemical_potential_of_the_replaced_atom_for_that_heat_from_its_element_eV": -0.36, "heat_of_solution_at_saturation_eV": 3.67, "change_of_volume_Å3_per_solute_atom": 13.3, "strongest_binding_with_a_neighbouring_vacancy_that_is_not_rare_at_that_chemical_potential_eV": -0.15, "that_vacancy_is_of": "C"}, "ground_state": {"method": "r²SCAN", "program": "dft", "energy_above_hull_meV_per_atom": 0, "magnetic_order": "none"}, "notes_on_the_results": {"notes": ["Its heat of solution on C is 3.37 eV, counted from black As (space group Cmce, not its usual form). That is for the growth of the host that favours the solute most, with a chemical potential, counted from the element at 0 K, of −0.36 eV for C, in equilibrium with solid Ta₆C₅ (structure by analogy). It would be 3.89 eV on Ta, in the growth that favours each. So those differences aren't site preferences. In a growth in which the host is poorest in C, the As prefers the site of C to that of Ta by 0.87 eV. In a growth in which the host is poorest in Ta, the As prefers the site of C to that of Ta by 0.16 eV. At saturation the heat on C is 3.67 eV, with chemical potentials, counted from the elements at 0 K, of −0.30 eV for As and −0.36 eV for C, in equilibrium with solid Ta₆C₅ (structure by analogy) and solid TaAs₂ from the Materials Project. That heat depends on how stable solid Ta₆C₅ really is, for which only a predicted structure was used. The higher that is, the less dissolves.", "Relaxing moves the nearest atoms: 6 Ta by 0.21 Å outwards on average. By the cell's stress and the host's bulk modulus, each atom of As would swell the crystal by 13.3 Å³, or 120% of a mean atom's volume. For the fixed cell's strain, 0.20 eV has been taken off its energy there. For so large a misfit, larger cells changed the heats by up to 0.2 eV in our tests. No moment was put on the solute.", "Its binding energy with a vacancy of C at 3.16 Å is −0.15 eV, so they repel. There the As, which is on C, moves 0.06 Å towards the empty site. With other neighbours it is 1.67 eV for Ta at 2.23 Å. Each is counted from the solute and the vacancy in cells of their own, with every cell corrected for its strain. A lone vacancy takes 0.29 eV on C and 2.22 eV on Ta, in the growth for which the heat of solution is given. A kind that takes over 0.3 eV more than the cheapest is rare, and its binding doesn't count."]}, "run_times": {"this_property": ["Choice of a supercell: 5 s on 16 vCPUs (Intel Xeon).", "r²SCAN single point, 3 runs (2 atoms, 18×18×18 k-mesh): 5 to 10 s each on 4 vCPUs (Intel Xeon), summing to 22 s.", "r²SCAN single point, 16 runs: from 11 s (54 atoms, 3×3×3 k-mesh, spin-polarised) to 1.7 min (54 atoms, 6×6×6 k-mesh) on 16 vCPUs, summing to 9.9 min.", "r²SCAN relaxation in a fixed cell, 12 runs (3×3×3 k-mesh): from 7 s (54 atoms, 5 steps) to 47 s (53 atoms, 8 steps) on 16 vCPUs, summing to 3.9 min.", "Together these used 3.7 vCPU-hours.", "Its runs, timed or not, include those on the perfect crystal, but not any shared ones behind its elements' energies and its competing phases."]}}